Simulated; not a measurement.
{"formula": "MgTiO3", "space_group": "R-3", "property": "the elastic constants, and the bulk, shear and Young's moduli", "method": {"name": "small strains, starting from the crystal as relaxed in PBE", "program": "our DFT code", "run_in": "PBE", "as_run": ["Our DFT code strained the relaxed crystal, in PBE."], "in_general": "The cell is strained slightly along each independent direction, its atoms are relaxed, and the elastic constants are read from the stresses, in the ground state's own method and magnetic order. The moduli are Hill's means for a dense polycrystal at 0 K. They say how a perfect crystal gives at first, and nothing of when it yields or breaks. Our DFT code, VASP or ABINIT gives the forces and stresses, and our own scripts fit the constants to them. Outside our DFT code they also relax the atoms, and they correct VASP's stress for its cutoff."}, "notes": ["Our DFT code strained the relaxed crystal, in PBE."], "values": {"bulk_modulus_in_GPa": 160, "shear_modulus_in_GPa": 84, "Young's_modulus_in_GPa": 214}, "structure": {"cell": {"a": 5.097, "c": 14.033}, "sites": [["Mg", "6c", 0, 0, 0.1452], ["Ti", "6c", 0, 0, 0.3565], ["O", "18f", 0.0166, 0.3718, 0.9201]], "relaxed_in": "PBE", "starting_structure": "a measured one from the Crystallography Open Database"}, "notes_on_the_results": {"notes": ["Elastic constants in GPa (atoms relaxed under strains of about 1%, x along a and y in the plane of a and b): C₁₁ = 311, C₁₂ = 131, C₁₃ = 80.2, C₃₃ = 255, C₄₄ = 72.9, C₁₄ = 15.3, C₁₅ = 4.6.", "A polycrystal, by Hill's mean: bulk modulus 160 GPa, shear modulus 83.8 GPa, Young's modulus 214 GPa, Poisson's ratio 0.28."]}, "run_times": {"this_calculation": ["Our DFT code, PBE relaxation in a fixed cell for the elastic constants, 4 runs (10 atoms, 200 k-points): from 7 s to 28 s (both of those: 5 steps) on 16 vCPUs (AMD EPYC), summing to 65 s."]}}